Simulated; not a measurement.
{"formula": "K3SrMg2Cl9", "space_group": "P-3m1", "property": "spin–orbit splittings at the band edges", "method": {"name": "r²SCAN with spin–orbit coupling", "program": "dft", "known_error": "In our tests on 11 semiconductors with no atom heavier than tellurium, r²SCAN's split-off energies were typically 5% under the measured ones (in Carrier and Wei, arXiv:cond-mat/0403409), while its gaps are usually too narrow, and its spin splittings have had only one test against measurement (Sakano et al., arXiv:1205.3005)."}, "notes": ["The bands, and so the gap, were made self-consistent with spin–orbit coupling, with no atom moved.", "The crystal has an inversion, which with time reversal keeps every level twofold, so no band's spins are split.", "The remaining notes are on the crystal's structure and ground state.", "The gap of a halide in r²SCAN+rVV10 is typically 25 to 35% too narrow, by our tests."], "structure": {"cell": {"a": 7.156, "c": 9.301}, "sites": [["K", "1a", 0, 0, 0], ["K", "2d", "1/3", "2/3", 0.2773], ["Sr", "1b", 0, 0, 0.5], ["Mg", "2d", "1/3", "2/3", 0.8435], ["Cl", "3e", 0.5, 0, 0], ["Cl", "6i", 0.1715, 0.8285, 0.695]], "relaxed_in": "r²SCAN+rVV10", "starting_structure": "a calculated one from the Alexandria database"}, "values": {"r²SCAN_gap_without_the_coupling_eV": 5.52, "r²SCAN_gap_with_the_coupling_eV": 5.5, "valence_top_at": "A", "conduction_bottom_at": "Γ", "valence_spin_splitting_meV": 0, "valence_spin_splitting_coefficient_α_eV_Å": 0, "conduction_spin_splitting_meV": 0, "conduction_spin_splitting_coefficient_α_eV_Å": 0}, "ground_state": {"method": "r²SCAN+rVV10", "program": "dft", "energy_above_hull_meV_per_atom": 66, "magnetic_order": "none"}, "notes_on_the_results": {"notes": ["Without the coupling, the valence edge at A has three levels within 11 meV. With it, the second pair of levels there lies 13 meV lower than the first, and the third 70 meV lower. The closest fit to one threefold level has a split-off energy of 63 meV. That doesn't count as a value, since without the coupling another level lies only 244 meV beyond them, and may be among those pairs.", "Without the coupling, the conduction edge isn't a threefold level that lies clear of the other bands, so it gets no split-off energy."]}, "run_times": {"this_property": ["r²SCAN single point, 2 runs (15 atoms): 9 s (36 k-points) and 23 s (108 k-points) on 4 vCPUs (Intel Xeon).", "r²SCAN single point with band energies, 2 runs (15 atoms, 36 k-points): 13 s (bands at 6 k-points) and 21 s (bands at 24 k-points) on 4 vCPUs (Intel Xeon).", "r²SCAN+SOC single point with band energies (15 atoms, 36 k-points, with a search for the band edges over many further k-points): 20 s on 16 vCPUs (Intel Xeon).", "Together these used 9.7 vCPU-minutes."]}}